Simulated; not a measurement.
{"stack_from_the_bottom_up": "Al3Sc(111) | about 15 O atoms per nm² | Al3Sc(111)", "subject": "The electrical resistance and the adhesion of a join that holds foreign atoms, such as an etch, a precursor or the air leaves, as at the floor of a via in a chip's wiring.", "series": ["Conductors on both sides of about 15 O atoms per nm² (what changes is the conductor)", "O between two crystals of Al3Sc(111) (what changes is its amount)"], "method": {"structure": "Plane-wave PAW r²SCAN in our DFT code, at 0 K, with a smooth cutoff centred on 540 eV and no spin–orbit coupling. The slab has 133 atoms and 87 Å², with vacuum beyond it and a dipole correction. Its crystals share one plane lattice, at which each bulk was relaxed along the normal. Each lead's outer planes keep that bulk's spacing, and the upper ones move as one block. The rest was relaxed with 12 k-points in the plane and 0.2 eV of Gaussian smearing, without spin.", "search": "The learned potentials PET-MAD-XS and PET-MAD proposed forms, in 1,890 relaxations and short anneals. Those varied each crystal's translation and twin, the foreign atoms' places, those of a compound's unlike atoms, and the number of each lead's atoms at its face (by whole formula units), which come from or go to its bulk. The first, independent searches ended 0.00, 0.04, 0.07 and 0.29 J/m² over PET-MAD's lowest, and others went on from their forms, so a lower one may well exist. r²SCAN relaxed 12 forms, and the lowest that kept both leads' crystals whole is given. The faces, their orientation and the repeat were chosen, and the foreign atoms were kept at the join and from forming a gas's molecules, so their loss wasn't tried.", "resistance": "Landauer transmission at zero bias between two semi-infinite perfect crystals, from plane-wave PAW DFT in our DFT code, in r²SCAN, PBEsol and LAK (the meta-GGA of Lebeda, Aschebrock and Kümmel), all on one structure. The junction's potential comes from a slab of 229 atoms, with about 15 Å or more of each crystal, k-points that span 38 Å or more, a Gaussian smearing of 0.1 eV and no search for lower electronic states. Each crystal's potential comes from a bulk run of its own. The plane waves fade out smoothly around 540 eV in r²SCAN, 510 eV in PBEsol and 570 eV in LAK. The conductance per area, G, is averaged over the electrons' energies at 300 K, with the atoms at rest, and is summed over 688 inequivalent k-points in r²SCAN, which the program refined. With G₁ and G₂ the perfect crystals' ballistic conductances, the specific resistance is 1/G − (1/G₁ + 1/G₂)/2, a formula that takes the arriving electrons' directions to be randomised. 1 fΩ m² is 10⁻¹⁵ Ω m².", "adhesion": "The work of separation is the least that was found for a cut at the join, with the foreign atoms free to take any place on either face, so a fast crack may need more. The leads' atoms only relax after each such move, though that can rebuild a face. None comes from or goes to the bulk on parting, so the faces keep any vacancies of the join. The potentials relaxed 939 partings, and r²SCAN their best 6. Those came from two independent searches, whose works agreed within 0.01 J/m². They tried other places for the foreign atoms only in cuts that ran among them or within about a plane of the nearest, though then from any depth, and only relaxed the other cuts. Each half keeps the stack's plane lattice, and was shaken and relaxed by r²SCAN, with no other search for reconstructions. The energies are single points with 22 k-points and 0.15 eV of smearing, extrapolated to none, each with a search for lower electronic states, which tries other magnetic orders in r²SCAN only. PBEsol and RPBE use r²SCAN's structures, scaled evenly to their own mean volume of the two leads."}, "checks_and_errors": {"resistance": "This method missed its lab check. On sharp joins of 27 pairs of elemental metals, the main method differed from the resistances measured in cold, mostly sputtered multilayers by a factor of 1.8 on average, with 16 too high, and several off by over threefold. A magnet counted by a quarter of the sum of its two spins' resistances. Without the 4 pairs that mix most in those samples the mean factor was 1.6. Where two pairs' measurements differ by over 75%, it ordered them rightly 83% of the time. Through a layer of h-BN it was many orders of magnitude under the one measurement, whose transferred sheet may not have been in clean contact. We found no usable measurement for a conducting liner, a residue or a compound's join. As a second code, SIESTA with TBtrans repeated 88 of our smaller junctions in PBEsol, on the same structures and by the same formula. Of those, 53 had a liner or residue, and 81 were drawn at random. It gave no result on 2 more. It hadn't finished 2 more. Our DFT code's whole resistance differed from SIESTA's by a median 1.9%, and by at most 17%.", "adhesion": "Works of adhesion missed our lab check, on 12 similar pairs, nearly all with Cu. Clean cells at 0 K differed from the measurements, most of which were made hot, by 99% of their size on average (10 too high).", "our_tests_of_these_stacks": "In 12 stacks, longer leads with refined k-points moved the resistance by under 4%, but by 9% through graphene. In eight, denser k-points moved the work by under 1%. The structure is far less sure. Nearly tied forms have differed twofold in resistance. In ten such joins a repeat of 1.6 to 2 times the area, with nearly the same amount, changed the resistance by a median 11% and by up to 33%. It changed the work by a median 11% and by up to 43%, except that the weakest join's doubled. Those changes include any misses of the searches. In 12 drawn at random, a search of twice the effort from another seed ended over 0.01 J/m² lower twice and higher twice, by up to 0.09 J/m² (about 4% of a typical work). ", "limits": "A join with foreign atoms is in the lowest form that was found with the conductors' faces free to rearrange, and not as a process would leave it. Leads of one conductor are aligned or twinned, so their clean join has no ordinary grain boundary and little or no resistance, whereas two conductors' has its own. The repeat is too small for wide islands. Semilocal functionals can make an oxide or a halide conduct too well."}, "layers_in_r²SCAN": {"lower Al3Sc": {"crystal": "L12", "surface_cells": 3, "principal_strains_in_the_plane_percent": [0.0, 0.0], "strain_along_the_normal_percent": 0.0}, "O": {"atoms": {"O": 13}, "atoms_per_nm2": 15.0, "range_of_their_heights_A": 3.08}, "upper Al3Sc": {"crystal": "L12", "surface_cells": 3, "principal_strains_in_the_plane_percent": [0.0, 0.0], "strain_along_the_normal_percent": 0.0, "least_angle_between_its_closest_rows_and_those_of_the_crystal_below_deg": 0, "orientation": "the lower lead's, turned by 180° about the normal"}, "the_conductor's_atoms_at_the_join_beyond_two_perfect_faces": 0}, "resistance": {"by_method": {"r²SCAN": {"specific_resistance_fOhm_m2": 56.5, "conductance_per_fOhm_m2": 0.01715, "perfect_crystal's_ballistic_conductance_per_fOhm_m2": 0.545, "percent_of_channels_reflected": 96.9, "program's_estimate_of_the_k_sum's_error_in_the_conductance_percent": 1.0}, "PBEsol": {"specific_resistance_fOhm_m2": 45.6, "conductance_per_fOhm_m2": 0.0211, "perfect_crystal's_ballistic_conductance_per_fOhm_m2": 0.547, "percent_of_channels_reflected": 96.1, "program's_estimate_of_the_k_sum's_error_in_the_conductance_percent": 1.0}, "LAK": {"specific_resistance_fOhm_m2": 63.3, "conductance_per_fOhm_m2": 0.01534, "perfect_crystal's_ballistic_conductance_per_fOhm_m2": 0.545, "percent_of_channels_reflected": 97.2, "program's_estimate_of_the_k_sum's_error_in_the_conductance_percent": 1.0}}, "range_across_methods_as_percent_of_their_mean": 32.2, "what_it_adds_to_a_via_of_10_by_10_nm_in_r²SCAN_ohm": 565}, "adhesion": {"the weakest cut": {"work_of_separation_J_m2": {"r²SCAN": 1.4, "PBEsol": 1.41, "RPBE": 0.92}, "O_atoms_on_each_half": {"lower": 13, "upper": 0}, "outer_layers_of_each_relaxed_half_ending_at_its_face": {"lower": "12 O + 9 Al + 3 Sc (over 2.1 Å) / 1 O", "upper": "9 Al + 3 Sc / 9 Al + 3 Sc"}, "work_functions_of_the_parted_faces_in_r²SCAN_eV": {"lower half": 3.29, "upper half": 4.31}}}, "other_low_forms": [{"r²SCAN_energy_over_the_given_form_J_m2": 0.027, "r²SCAN_specific_resistance_fOhm_m2": 60.1}, {"r²SCAN_energy_over_the_given_form_J_m2": 0.05, "r²SCAN_specific_resistance_fOhm_m2": 51.5}], "with_copper_for_comparison": {"Cu(111) | about 15 O atoms per nm² | Cu(111)": {"specific_resistance_fOhm_m2": {"r²SCAN": 2.24, "PBEsol": 2.09, "LAK": 2.35}, "work_of_separation_J_m2": {"r²SCAN": 0.81, "PBEsol": 0.86}, "notes": ["On parting, 12 Cu of the leads moved by over 1 Å (up to 3.9), and the work includes whatever that rebuilding gains."]}}, "bonds_and_charges_in_r²SCAN": {"O": {"its_atoms": {"O": {"atoms": 13}}, "their_neighbours": {"O-O": {"shortest_A": 2.61}, "O-Al": {"shortest_A": 1.84, "within_2.24_A": {"for_each_atom": 2.2, "mean_A": 1.87}}, "O-Sc": {"shortest_A": 2.04, "within_2.53_A": {"for_each_atom": 1.5, "mean_A": 2.14}}}, "the_leads'_atoms_within_its_range_of_heights": {"Sc": {"atoms": 6}}, "the_leads'_atoms_that_it_touches_beyond_that_range": {"Al": {"atoms": 11}}}, "the leads' deeper relaxed planes": {"lower Al3Sc": {"Al": {"atoms": 18}, "Sc": {"atoms": 6}}, "upper Al3Sc": {"Sc": {"atoms": 6}, "Al": {"atoms": 18}}}}, "notes": ["From the bottom up, the repeat's layers of atoms around the O are 9 Al + 3 Sc / 9 Al / 12 O / 3 Sc / 3 Sc / 1 O / 9 Al / 9 Al + 3 Sc, with 2.4, 0.9, 1.1, 0.7, 0.9, 0.8 and 2.3 Å between their mean heights. The plane there that the fewest bonds between the leads' atoms cross has 12% as many as in the lower crystal, counting a bond as fading from 2.98 to 3.32 Å.", "On parting, 4 Sc + 1 Al of the leads moved by over 1 Å (up to 2.1), and the work includes whatever that rebuilding gains.", "r²SCAN found moments of up to 0.3 μB in the lower half, counting the slab's far faces.", "PBEsol found moments of up to 0.3 μB in the lower half, counting the slab's far faces.", "RPBE found moments of up to 0.3 μB in the lower half, counting the slab's far faces."], "structure": {"about": "The relaxed slab. Its first 24 atoms and its next 24 are perfect crystal, which the lower and the upper lead continue.", "cell_A": [[10.0101, 0.0, 0.0], [-5.005, 8.669, 0.0], [0.0, 0.0, 37.0]], "atoms_A": [["Al", -1.668, 5.779, 8.859], ["Al", 3.337, 2.89, 8.859], ["Al", 8.342, 0.0, 8.859], ["Al", 0.834, 1.445, 8.859], ["Al", 0.834, 7.224, 8.859], ["Al", 5.839, 4.334, 8.859], ["Al", 0.834, 4.334, 8.859], ["Al", 5.839, 1.445, 8.859], ["Al", -4.171, 7.224, 8.859], ["Sc", -1.668, 2.89, 8.859], ["Sc", 3.337, 0.0, 8.859], ["Sc", 3.337, 5.779, 8.859], ["Al", 1.668, 0.0, 6.5], ["Al", 1.668, 5.779, 6.5], ["Al", 6.673, 2.89, 6.5], ["Al", -0.834, 4.334, 6.5], ["Al", 4.171, 1.445, 6.5], ["Al", 4.171, 7.224, 6.5], ["Al", -0.834, 7.224, 6.5], ["Al", 4.171, 4.334, 6.5], ["Al", -0.834, 1.445, 6.5], ["Sc", -3.337, 5.779, 6.5], ["Sc", 1.668, 2.89, 6.5], ["Sc", 6.673, 0.0, 6.5], ["Sc", 6.643, 0.0, 27.548], ["Sc", 1.638, 2.89, 27.548], ["Sc", 6.643, 5.779, 27.548], ["Al", -0.865, 7.224, 27.548], ["Al", 9.145, 1.445, 27.548], ["Al", 4.14, 4.335, 27.548], ["Al", 4.14, 1.445, 27.548], ["Al", -0.865, 4.335, 27.548], ["Al", 4.14, 7.224, 27.548], ["Al", 1.638, 5.779, 27.548], ["Al", 1.638, 0.0, 27.548], ["Al", 6.643, 2.89, 27.548], ["Sc", 4.974, 2.89, 29.907], ["Sc", -0.031, 5.779, 29.907], ["Sc", 9.979, 0.0, 29.907], ["Al", 2.472, 1.445, 29.907], ["Al", 7.477, 4.335, 29.907], ["Al", 2.472, 7.224, 29.907], ["Al", 2.472, 4.335, 29.907], ["Al", -2.533, 7.224, 29.907], ["Al", 7.477, 1.445, 29.907], ["Al", 4.974, 0.0, 29.907], ["Al", -0.031, 2.89, 29.907], ["Al", 4.974, 5.779, 29.907], ["Al", -1.773, 5.779, 16.022], ["Al", 3.234, 2.897, 16.046], ["Al", 8.239, -0.007, 16.046], ["Al", 0.867, 1.527, 16.046], ["Al", 0.87, 7.299, 16.044], ["Al", 5.869, 4.412, 16.007], ["Al", 0.87, 4.26, 16.044], ["Al", 5.872, 1.363, 16.046], ["Al", 5.869, 7.147, 16.007], ["Sc", 8.323, 2.893, 18.031], ["Sc", 3.318, -0.003, 18.031], ["Sc", 3.332, 5.779, 18.059], ["Al", 1.692, 0.001, 13.617], ["Al", 1.692, 5.779, 13.62], ["Al", 6.697, 2.889, 13.617], ["Al", -0.845, 4.313, 13.616], ["Al", 4.158, 1.426, 13.622], ["Al", 4.158, 7.203, 13.61], ["Al", -0.845, 7.246, 13.616], ["Al", 4.158, 4.355, 13.609], ["Al", -0.847, 1.464, 13.622], ["Sc", -3.331, 5.779, 13.597], ["Sc", 1.667, 2.89, 13.62], ["Sc", 6.672, 0.0, 13.62], ["Al", -0.01, 2.889, 11.244], ["Al", 4.995, 0.0, 11.244], ["Al", 4.994, 5.779, 11.238], ["Al", -2.496, 7.236, 11.24], ["Al", 2.506, 4.344, 11.244], ["Al", 7.512, 1.454, 11.245], ["Al", 2.507, 1.436, 11.245], ["Al", 2.506, 7.214, 11.244], ["Al", -2.496, 4.322, 11.24], ["Sc", 0.0, 0.001, 11.22], ["Sc", -0.001, 5.779, 11.22], ["Sc", 5.005, 2.889, 11.22], ["Sc", 6.66, 0.003, 18.788], ["Sc", 1.655, 2.886, 18.788], ["Sc", -3.32, 5.779, 18.746], ["Al", -0.859, 7.18, 20.399], ["Al", 9.182, 1.396, 20.387], ["Al", 4.045, 4.25, 20.509], ["Al", 4.177, 1.494, 20.387], ["Al", -0.859, 4.379, 20.399], ["Al", 4.045, 7.309, 20.509], ["Al", 1.555, 5.779, 20.44], ["Al", 1.643, 0.086, 20.438], ["Al", 6.647, 2.804, 20.438], ["Sc", 4.991, 2.893, 22.858], ["Sc", -0.056, 5.779, 22.86], ["Sc", 9.996, -0.003, 22.858], ["Al", 2.485, 1.478, 22.709], ["Al", 7.467, 4.329, 22.708], ["Al", 2.463, 7.197, 22.778], ["Al", 2.463, 4.361, 22.778], ["Al", -2.543, 7.229, 22.708], ["Al", 7.49, 1.412, 22.709], ["Al", 4.973, -0.001, 22.713], ["Al", -0.032, 2.891, 22.713], ["Al", 4.975, 5.779, 22.85], ["Sc", 3.299, 5.779, 25.214], ["Sc", 3.304, 0.006, 25.169], ["Sc", 8.309, 2.884, 25.169], ["Al", 0.796, 4.334, 25.173], ["Al", 5.811, 7.227, 25.184], ["Al", 5.812, 1.439, 25.168], ["Al", 0.796, 7.225, 25.173], ["Al", 0.807, 1.451, 25.168], ["Al", 5.811, 4.331, 25.184], ["Al", 3.305, 2.892, 25.175], ["Al", -1.709, 5.779, 25.169], ["Al", 8.31, -0.002, 25.175], ["O", 2.416, 4.214, 17.128], ["O", 4.802, 5.78, 19.649], ["O", -0.018, 5.779, 16.569], ["O", 5.148, -0.006, 17.126], ["O", 7.415, 1.3, 17.134], ["O", 10.0, -0.003, 16.574], ["O", 5.121, 5.779, 17.036], ["O", 2.416, 7.345, 17.128], ["O", -2.605, 7.084, 17.116], ["O", 2.41, 1.59, 17.134], ["O", 4.995, 2.893, 16.574], ["O", 7.405, 4.474, 17.116], ["O", 0.143, 2.896, 17.126]]}, "run_times": ["r²SCAN relaxation of a bulk crystal, in our DFT code (4 atoms): 14 s on 16 vCPUs (AMD EPYC).", "r²SCAN relaxation of the bulk crystals on their common plane lattice, in our DFT code (4 atoms): 18 s on 16 vCPUs (AMD EPYC).", "search for the stack's forms with the learned potentials PET-MAD-XS and PET-MAD, 7 runs (133 atoms): 1,762 to 4,574 s each on 16 vCPUs (AMD EPYC, Intel Xeon).", "r²SCAN relaxation of the stack, in our DFT code, 12 runs (133 atoms): 21 to 29 s each on one H200.", "r²SCAN single point, in our DFT code, 5 runs (60 to 133 atoms): 21 to 47 s each on one H200.", "search for the weakest cut with the learned potentials PET-MAD-XS and PET-MAD, 2 runs (133 atoms): 376 to 390 s each on 16 vCPUs (AMD EPYC, Intel Xeon).", "r²SCAN relaxation of one of the parted halves, in our DFT code, 12 runs (59 to 74 atoms): 8 to 20 s each on one H200.", "PBEsol relaxation of a bulk crystal, in our DFT code (4 atoms): 15 s on 16 vCPUs (AMD EPYC).", "PBEsol single point, in our DFT code, 3 runs (60 to 133 atoms): 19 to 21 s each on one H200.", "RPBE relaxation of a bulk crystal, in our DFT code (4 atoms): 16 s on 16 vCPUs (AMD EPYC).", "RPBE single point, in our DFT code, 3 runs (60 to 133 atoms): 18 to 24 s each on one H200.", "r²SCAN transmission in our DFT code, 5 runs (229 atoms): 98 to 532 s each on one H200.", "PBEsol transmission in our DFT code, 2 runs (229 atoms): 92 to 459 s each on one H200.", "LAK transmission in our DFT code, 2 runs (229 atoms): 114 to 452 s each on one H200."]}